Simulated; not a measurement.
{"formula": "Ti4Sn2CN", "space_group": "P-3m1", "property": "Bader charges", "method": {"name": "r²SCAN, with Bader's analysis of the density", "program": "our DFT code", "known_error": "In our tests on over 100 crystals, our DFT code's and VASP's mean charges of an element differed by 0.01 e in the median, and by about 0.3 e at most, in perchlorates, where our DFT code's match a calculation with all the electrons."}, "notes": ["Sites are numbered by element in the order of the structure's list, and are given only where an element's atoms differ by 0.05 e or more.", "A Bader charge is not an oxidation state: in a salt it's usually smaller, and in an alloy it also counts how the atoms share the space.", "Our own script averages the atoms' charges, and gives any maximum of the density on a bond between two like atoms of a non-metal or metalloid to those atoms.", "Electrons between the atoms, as in an electride, count as an atom's unless the density has a maximum there.", "The values leave out spin–orbit coupling."], "values": {"mean_charges_e": {"Ti": 1.47, "Sn": -0.9, "C": -2.1, "N": -1.96}, "charges_of_unlike_sites_e": {"Ti1": 1.49, "Ti2": 1.44}, "mean_basin_volumes_Å3": {"Ti": 9.9, "Sn": 25.8, "C": 13.8, "N": 12.2}}, "structure": {"cell": {"a": 3.16, "c": 13.562}, "sites": [["Ti", "2d", "1/3", "2/3", 0.0822], ["Ti", "2d", "1/3", "2/3", 0.4227], ["Sn", "2d", "1/3", "2/3", 0.7475], ["C", "1a", 0, 0, 0], ["N", "1b", 0, 0, 0.5]], "relaxed_in": "r²SCAN", "starting_structure": "a calculated one, made by putting other elements into a structure from the Materials Project or the Crystallography Open Database and relaxing it with the learned potential PET-OMat"}, "ground_state": {"method": "r²SCAN", "program": "our DFT code", "energy_above_hull_meV_per_atom": 5, "magnetic_order": "none"}, "run_times": {"this_property": ["Our DFT code, r²SCAN single point with Bader charges (8 atoms, 972 k-points): 15 s on 4 vCPUs (AMD EPYC)."]}}